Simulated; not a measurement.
{"formula": "BaCaAlF7", "space_group": "P2/c", "property": "electric field gradients and quadrupole couplings", "method": {"name": "r²SCAN", "program": "dft", "known_error": "In our tests on 74 crystals, 83 quadrupole couplings of various elements lay typically 10% from the measured ones, and within 25% four times in five, though small ones can be far off."}, "notes": ["The gradients are for atoms at rest. Vzz is the tensor's principal value of largest size. A coupling is the size of eQVzz/h, for the isotope's tabulated quadrupole moment Q (Stone, IAEA, INDC(NDS)-0833, 2021). A site's number counts its element's sites in the structure's order.", "The remaining notes are on the crystal's structure and ground state.", "The gap of a halide in r²SCAN is typically 25 to 35% too narrow, by our tests."], "structure": {"cell": {"a": 5.349, "b": 5.366, "c": 19.323, "beta": 103.73}, "sites": [["Ba", "4g", 0.1822, 0.2389, 0.4325], ["Ca", "2e", 0, 0.6784, 0.25], ["Ca", "2f", 0.5, 0.2051, 0.25], ["Al", "4g", 0.3183, 0.226, 0.6195], ["F", "4g", 0.0041, 0.282, 0.5606], ["F", "4g", 0.1581, 0.0304, 0.6756], ["F", "4g", 0.224, 0.3612, 0.3079], ["F", "4g", 0.2619, 0.4848, 0.674], ["F", "4g", 0.3398, 0.0464, 0.0658], ["F", "4g", 0.3838, 0.8604, 0.3188], ["F", "4g", 0.4639, 0.4076, 0.5641]], "relaxed_in": "r²SCAN", "starting_structure": "a measured one from the Crystallography Open Database"}, "values": {"sites": {"Ba": {"Vzz_1e21_V_per_m2": 8.14, "asymmetry": 0.62, "isotope": "137Ba", "quadrupole_coupling_size_MHz": 46.4, "highest_NQR_line_MHz": 24.7}, "Ca1": {"Vzz_1e21_V_per_m2": 2.2, "asymmetry": 0.26, "isotope": "43Ca", "quadrupole_coupling_size_MHz": 2.17, "highest_NQR_line_MHz": 0.462}, "Ca2": {"Vzz_1e21_V_per_m2": -3.18, "asymmetry": 0.6, "isotope": "43Ca", "quadrupole_coupling_size_MHz": 3.14, "highest_NQR_line_MHz": 0.646}, "Al": {"Vzz_1e21_V_per_m2": -0.3, "asymmetry": 0.67, "Vzz_axis": "at 30° to its shortest bond (to F)", "isotope": "27Al", "quadrupole_coupling_size_MHz": 1.05, "highest_NQR_line_MHz": 0.293}, "F1": {"Vzz_1e21_V_per_m2": 4.68, "asymmetry": 0.19}, "F2": {"Vzz_1e21_V_per_m2": 4.31, "asymmetry": 0.24}, "F3": {"Vzz_1e21_V_per_m2": -2.56, "asymmetry": 0.23}, "F4": {"Vzz_1e21_V_per_m2": 5.57, "asymmetry": 0.15}, "F5": {"Vzz_1e21_V_per_m2": 4.82, "asymmetry": 0.17}, "F6": {"Vzz_1e21_V_per_m2": 6.02, "asymmetry": 0.28}, "F7": {"Vzz_1e21_V_per_m2": 5.93, "asymmetry": 0.29}}}, "ground_state": {"method": "r²SCAN", "program": "dft", "energy_above_hull_meV_per_atom": 0, "magnetic_order": "none"}, "notes_on_the_results": {"notes": ["By Löwdin's projections, Al's p orbital along the axis of Vzz holds 0.39 electrons, and the two across it 0.38 each on average. These counts move charge from anions to cations, so they compare only between sites with like neighbours, and to about 0.03 electron. In our tests an imbalance of under 0.2 electron followed the gradient poorly."]}, "run_times": {"this_property": ["r²SCAN single point with electric field gradients (40 atoms, 72 k-points): 17 s on 16 vCPUs (AMD EPYC).", "r²SCAN single point (40 atoms, 72 k-points): 25 s on 16 vCPUs (AMD EPYC).", "Together these used 11 vCPU-minutes."]}}